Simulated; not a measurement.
{"formula": "Ba3SrSb2O9", "space_group": "P-3m1", "property": "Mössbauer parameters", "of": {"nucleus": "121Sb"}, "method": {"name": "r²SCAN", "program": "dft", "known_error": "In our tests its isomer shifts missed 16 measured ones by 0.5 mm/s on average, and its quadrupole couplings missed 83 measured ones of various elements, three of them Sb's, by 10% in the median."}, "notes": ["The parameters are for atoms at rest. Velocities are for the γ ray of 37.13 keV. The coupling is eQVzz, for the ground level's tabulated quadrupole moment Q of −543 mb (Stone, IAEA, INDC(NDS)-0833, 2021).", "The isomer shift is against InSb, from the density at the nucleus by a straight line that is fitted to the measured shifts of 16 sites. In our tests that line put InSb itself at +0.47 mm/s, and not at zero. How well it ranks similar crystals hasn't been tested.", "Spin–orbit coupling is left out, which can move the gradients at and beside Sb. In our tests it moved some heavy elements' by next to nothing, and Bi's in Bi₂Se₃ by over half.", "The remaining notes are on the crystal's structure and ground state.", "The gap in r²SCAN is typically 20 to 30% too narrow, by our tests."], "caution": "The crystal's structure or ground state is in some doubt; see the notes after the results.", "structure": {"cell": {"a": 5.961, "c": 7.471}, "sites": [["Ba", "1a", 0, 0, 0], ["Ba", "2d", "1/3", "2/3", 0.3303], ["Sr", "1b", 0, 0, 0.5], ["Sb", "2d", "1/3", "2/3", 0.8395], ["O", "3e", 0.5, 0, 0], ["O", "6i", 0.1775, 0.8225, 0.6974]], "relaxed_in": "r²SCAN", "starting_structure": "a calculated one from the Alexandria database"}, "values": {"sites": {"Sb": {"isomer_shift_mm_per_s": 7.52, "quadrupole_coupling_mm_per_s": -3.69, "Vzz_1e21_V_per_m2": 8.41, "asymmetry": 0, "Vzz_axis": "along c"}}}, "ground_state": {"method": "r²SCAN", "program": "dft", "energy_above_hull_meV_per_atom": 24, "magnetic_order": "none"}, "notes_on_the_results": {"notes": ["By Löwdin's projections, Sb's valence shell holds 0.97 s and 1.79 p electrons, of which the p orbital along the axis of Vzz holds 0.59 electrons, and the two across it 0.60 each on average. These counts move charge from anions to cations, so they compare only between sites with like neighbours, and to about 0.03 electron. In our tests an imbalance of under 0.2 electron followed the gradient poorly. In a few test crystals an s electron was worth about −19 mm/s of shift, and a p electron +1.", "The remaining notes are on the crystal's structure and ground state.", "The crystal lies 24 meV per atom above another structure of this formula, a measured one (COD 2104083) in space group P-1."]}, "run_times": {"this_property": ["r²SCAN single point with electric field gradients (15 atoms, 240 k-points): 12 s on 4 vCPUs (AMD EPYC).", "r²SCAN single point (15 atoms, 240 k-points): 18 s on 4 vCPUs (AMD EPYC).", "Together these used 2.0 vCPU-minutes."]}}